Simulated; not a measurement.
{"formula": "C32H22CuF2N6S4", "space_group": "C2/m", "property": "electric field gradients and quadrupole couplings", "method": {"name": "r²SCAN+rVV10", "program": "dft", "known_error": "In our tests on 74 crystals, none a known magnet or with a U, 83 quadrupole couplings lay typically 10% from the measured ones, but small ones can be far off, and in four salts with nearly degenerate d orbitals Fe's Mössbauer splittings were mostly 1.6 to 3 times too large."}, "notes": ["The gradients are for atoms at rest. Vzz is the tensor's principal value of largest size. A coupling is the size of eQVzz/h, for the isotope's tabulated quadrupole moment Q (Stone, IAEA, INDC(NDS)-0833, 2021). A site's number counts its element's sites in the structure's order.", "The gradients are those of the magnetic state, whose order, uneven filling of the orbitals or slight distortion can give a site a gradient or an asymmetry that the structure's symmetry forbids. Where it makes a site's atoms differ, the largest is given. An NQR line leaves out the hyperfine field of that order, which would split it.", "Our tests had no ²H, and no ¹⁴N in a molecule. Where water or a CH₃, NH₃ or NH₄ group turns, a measured coupling is an average, and can be far smaller.", "The remaining notes are on the crystal's structure and ground state.", "Without a U, the gap in r²SCAN+rVV10 of a compound with moments on an open d shell can be several times too narrow.", "r²SCAN+rVV10 can choose the wrong magnetic order, or give one to a crystal that really has none."], "caution": "The crystal's structure or ground state is in some doubt; see the notes after the results.", "values": {"sites": {"Cu": {"Vzz_1e21_V_per_m2": 3.8, "asymmetry": 0.54, "Vzz_axis": "along b", "isotope": "63Cu", "quadrupole_coupling_size_MHz": 20.2, "highest_NQR_line_MHz": 10.6}, "C1": {"Vzz_1e21_V_per_m2": 4.21, "asymmetry": 0.38}, "C2": {"Vzz_1e21_V_per_m2": 1.92, "asymmetry": 0.73}, "C3": {"Vzz_1e21_V_per_m2": -4.44, "asymmetry": 0.77}, "C4": {"Vzz_1e21_V_per_m2": 4.42, "asymmetry": 0.07}, "C5": {"Vzz_1e21_V_per_m2": 0.86, "asymmetry": 0.8}, "C6": {"Vzz_1e21_V_per_m2": 3.21, "asymmetry": 0.17}, "C7": {"Vzz_1e21_V_per_m2": -3.71, "asymmetry": 0.11}, "C8": {"Vzz_1e21_V_per_m2": -3.65, "asymmetry": 0.66}, "C9": {"Vzz_1e21_V_per_m2": 2.36, "asymmetry": 0.19}, "C10": {"Vzz_1e21_V_per_m2": 2.88, "asymmetry": 0.08}, "N1": {"Vzz_1e21_V_per_m2": -1.78, "asymmetry": 0.05, "isotope": "14N", "quadrupole_coupling_size_MHz": 0.877, "highest_NQR_line_MHz": 0.669}, "N2": {"Vzz_1e21_V_per_m2": -7.21, "asymmetry": 0.25, "isotope": "14N", "quadrupole_coupling_size_MHz": 3.56, "highest_NQR_line_MHz": 2.9}, "H1": {"Vzz_1e21_V_per_m2": 2.85, "asymmetry": 0.03, "isotope": "2H", "quadrupole_coupling_size_MHz": 0.197, "highest_NQR_line_MHz": 0.149}, "H2": {"Vzz_1e21_V_per_m2": 2.78, "asymmetry": 0.06, "isotope": "2H", "quadrupole_coupling_size_MHz": 0.192, "highest_NQR_line_MHz": 0.147}, "H3": {"Vzz_1e21_V_per_m2": 2.64, "asymmetry": 0.06, "isotope": "2H", "quadrupole_coupling_size_MHz": 0.182, "highest_NQR_line_MHz": 0.139}, "H4": {"Vzz_1e21_V_per_m2": 2.74, "asymmetry": 0.09, "isotope": "2H", "quadrupole_coupling_size_MHz": 0.19, "highest_NQR_line_MHz": 0.146}, "H5": {"Vzz_1e21_V_per_m2": 2.89, "asymmetry": 0.07, "isotope": "2H", "quadrupole_coupling_size_MHz": 0.199, "highest_NQR_line_MHz": 0.153}, "H6": {"Vzz_1e21_V_per_m2": 2.84, "asymmetry": 0.08, "isotope": "2H", "quadrupole_coupling_size_MHz": 0.196, "highest_NQR_line_MHz": 0.151}, "S": {"Vzz_1e21_V_per_m2": 18.8, "asymmetry": 0.22, "isotope": "33S", "quadrupole_coupling_size_MHz": 31.6, "highest_NQR_line_MHz": 15.9}, "F": {"Vzz_1e21_V_per_m2": 27.3, "asymmetry": 0.18}}}, "structure": {"cell": {"a": 13.504, "b": 12.149, "c": 10.107, "beta": 106.94}, "sites": [["Cu", "2a", 0, 0, 0], ["C", "4i", 0.2161, 0, 0.3463], ["C", "4i", 0.2491, 0, 0.2166], ["C", "4i", 0.309, 0, 0.9784], ["C", "4i", 0.4808, 0, 0.6939], ["C", "8j", 0.0679, 0.0569, 0.7395], ["C", "8j", 0.0631, 0.4012, 0.3637], ["C", "8j", 0.1075, 0.1141, 0.6449], ["C", "8j", 0.1504, 0.4034, 0.4758], ["C", "8j", 0.2043, 0.4, 0.9635], ["C", "8j", 0.2348, 0.4008, 0.8436], ["N", "4i", 0.3077, 0, 0.4711], ["N", "8j", 0.1408, 0.1615, 0.5676], ["H", "4i", 0.4521, 0, 0.2162], ["H", "8j", 0.0314, 0.3223, 0.3218], ["H", "8j", 0.1707, 0.0727, 0.353], ["H", "8j", 0.188, 0.3296, 0.5251], ["H", "8j", 0.1907, 0.3238, 1.0112], ["H", "8j", 0.247, 0.3234, 0.7971], ["S", "8j", 0.024, 0.1336, 0.8548], ["F", "4i", 0.3363, 0, 0.8603]], "relaxed_in": "r²SCAN+rVV10", "starting_structure": "a measured one from the Crystallography Open Database"}, "ground_state": {"method": "r²SCAN+rVV10", "program": "dft", "energy_above_hull_meV_per_atom": 310, "magnetic_order": "ferromagnetic", "kind_of_order_is_decided_in_this_method": false}, "notes_on_the_results": {"notes": ["By Löwdin's projections, Cu's d orbitals hold 9.53 electrons, and dxy + dx²−y² − (dxz + dyz)/2 − dz² is +0.20, with z along the axis of Vzz. These counts move charge from anions to cations, so they compare only between sites with like neighbours, and to about 0.03 electron. A positive imbalance makes Vzz more positive, but uneven p orbitals, which aren't counted, often outweigh it.", "The remaining notes are on the crystal's structure and ground state.", "The magnetic order is undecided, since the lowest states are too close to rank with confidence. The spins lie 9.1 Å or more apart and hardly couple, so they would be paramagnetic at all but the lowest temperatures."]}, "run_times": {"this_property": ["r²SCAN+rVV10 single point with electric field gradients (67 atoms, 48 k-points, spin-polarised): 54 s on 16 vCPUs (AMD EPYC).", "r²SCAN+rVV10 single point (67 atoms, 48 k-points, spin-polarised): 97 s on 16 vCPUs (AMD EPYC).", "Together these used 40 vCPU-minutes."]}}